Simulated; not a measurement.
{"formula": "Sr2Au7Ga", "space_group": "P-4m2", "property": "plasma frequency and Fermi velocity", "method": {"name": "r²SCAN", "program": "The DFT code and BoltzTraP2 26.3.1", "known_error": "In our tests on 28 metals, its plasma frequencies missed the measured ones by 13% in the median and were mostly too high, most of all in the magnets Fe and FeSn, at 1.7 and 2.6 times the measured."}, "notes": ["BoltzTraP2 interpolated the bands from 1496 irreducible k-points. The sums over the Fermi surface are at 300 K, without spin–orbit coupling. The plasma frequency is Drude's, unscreened. All electrons are taken to have one mean free path λ, which isn't calculated. Correlations that make electrons heavier are left out."], "values": {"plasma_frequency_eV": 4.46, "rms_fermi_velocity_1e5_m_per_s": 6.82, "resistivity_times_mean_free_path_1e-16_ohm_m2": 17.8, "lowest_plasma_frequency_eV": 4.33, "highest_plasma_frequency_eV": 4.71, "resistivity_times_mean_free_path_along_best_axis_1e-16_ohm_m2": 16.0, "resistivity_times_mean_free_path_along_worst_axis_1e-16_ohm_m2": 18.9}, "structure": {"cell": {"a": 4.226, "c": 12.554}, "sites": [["Sr", "2g", 0, 0.5, 0.2464], ["Au", "1a", 0, 0, 0], ["Au", "1b", 0.5, 0.5, 0], ["Au", "1c", 0.5, 0.5, 0.5], ["Au", "2g", 0, 0.5, 0.639], ["Au", "2g", 0, 0.5, 0.8526], ["Ga", "1d", 0, 0, 0.5]], "relaxed_in": "r²SCAN", "starting_structure": "a calculated one from the Alexandria database"}, "ground_state": {"method": "r²SCAN", "program": "dft", "energy_above_hull_meV_per_atom": 73, "magnetic_order": "none"}, "notes_on_the_results": {"notes": ["The plasma frequency is 4.33 eV in the ab plane and 4.71 along c, with a root mean square of 4.46. On their own k-mesh, these sums have 0.37 states per eV and atom at the Fermi level.", "The resistivity times λ is 18.9 × 10⁻¹⁶ Ω m² in the ab plane and 16.0 along c, with a harmonic mean of 17.8."]}, "run_times": {"this_property": ["r²SCAN single point with band energies (10 atoms, 196 k-points, bands at 45 k-points): 37 s on 4 vCPUs (Intel Xeon).", "r²SCAN single point with band energies, 9 runs (10 atoms, 196 k-points): from 13 s (bands at 105 k-points) to 96 s (bands at 748 k-points) on 16 vCPUs, summing to 8.1 min.", "BoltzTraP2, band interpolation and Boltzmann transport, 5 runs (10 atoms, 8 bands): from 6 s (234 irreducible k-points) to 21 s (1,496 irreducible k-points) on 4 vCPUs (AMD EPYC), summing to 52 s.", "Together these used 2.2 vCPU-hours."]}}